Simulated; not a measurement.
{"formula": "Y7Zn3", "space_group": "Amm2", "property": "altermagnetism and spin splitting", "method": {"name": "r²SCAN", "program": "dft", "known_error": "Its classing of a given order agreed with a second analysis for all 137 antiferromagnets in our tests, so it is as sure as the calculated order and structure."}, "caution": "The crystal's structure or ground state is in some doubt; see the notes after the results.", "values": {"is_altermagnet": false, "largest_spin_moment_within_a_sphere_μB": 0.21}, "structure": {"cell": {"a": 5.228, "b": 3.652, "c": 27.975}, "sites": [["Y", "2a", 0, 0, 0], ["Y", "2a", 0, 0, 0.1715], ["Y", "2a", 0, 0, 0.3836], ["Y", "2a", 0, 0, 0.785], ["Y", "2b", 0.5, 0, 0.0811], ["Y", "2b", 0.5, 0, 0.2592], ["Y", "2b", 0.5, 0, 0.4615], ["Zn", "2a", 0, 0, 0.5842], ["Zn", "2b", 0.5, 0, 0.6725], ["Zn", "2b", 0.5, 0, 0.8544]], "relaxed_in": "r²SCAN", "starting_structure": "a calculated one from the Alexandria database"}, "ground_state": {"method": "r²SCAN", "program": "dft", "energy_above_hull_meV_per_atom": 117, "magnetic_order": "antiferromagnetic", "kind_of_order_is_decided_in_this_method": false}, "notes_on_the_results": {"notes": ["In the calculated order, spins are parallel out to 3.65 Å, and opposed in all of the Y3–Y3 pairs at 5.23 Å and in all of the Y4–Y4 pairs at 5.23 Å. An element's sites are numbered as they come in the structure. The real crystal's pattern can be another.", "It isn't an altermagnet, since a translation takes one spin's atoms to the other's, which makes the two spins' bands the same at every k-point. None of the orders that were searched is one.", "The remaining notes are on the crystal's structure and ground state.", "The magnetic order is undecided, since the lowest states are too close to rank with confidence. DFT often gives a metal weak moments that the real one lacks, so this one's may not be real."]}}